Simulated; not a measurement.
{"formula": "KBaYSi2O7", "space_group": "P2_1/c", "property": "point defect", "of": {"defect": "Na on Ba's site"}, "method": {"name": "r²SCAN supercell at one k-point, searched from several starting structures in PBEsol, relaxed in VASP, given its energies by single points in our DFT code, corrected for its size, and set against HSE06's band edges", "program": "VASP 6.6.1 for the supercells' structures, with our DFT code for their energies, our DFT code for the band edges and the permittivity, and pydefect 0.10.1 for the correction", "known_error": "Twenty-four acceptors' levels were 0.26 eV from measured ones on average, and mostly too deep, and localised holes were up to 0.8 eV too deep; formation energies were 0.5 eV off for Schottky and Frenkel pairs, nearly all in halides, and a like calculation of neutral oxygen vacancies was 0.8 eV off. All those tests but the oxygen vacancies' had VASP's energies for the supercells, and not our DFT code's. The cells weren't relaxed again in our DFT code, which would usually change the energies only slightly. A capture's relaxation and emission peak are more sensitive to that."}, "notes": ["Charges from +1 to −1 were calculated, in a supercell of 96 atoms whose images lie 11.3 Å apart. There, at one mean-value k-point, away from Γ, VASP relaxed nine defect structures with PBEsol, and then, with r²SCAN, the best at each charge that the defect held. A relaxation stops, often at its first step in the second functional, once it is predicted to gain under 4 meV more in the first or 8 meV in the second, and that gain is counted. One that runs out of steps may have up to 50 meV left. The size correction (after Kumagai and Oba) uses a static permittivity of 9.0 to 11.9 by axis.", "The remaining notes are on the crystal's structure and ground state.", "The gap in r²SCAN is typically 20 to 30% too narrow, by our tests."], "caution": "Some of these results are doubtful; see the notes after them.", "structure": {"cell": {"a": 9.78, "b": 5.729, "c": 14.237, "beta": 117.01}, "sites": [["K", "4e", 0.0041, 0.2347, 0.1351], ["Ba", "4e", 0.4648, 0.2309, 0.328], ["Y", "4e", 0.2612, 0.2406, 0.5218], ["Si", "4e", 0.171, 0.7447, 0.1464], ["Si", "4e", 0.3265, 0.7287, 0.3786], ["O", "4e", 0.0088, 0.2404, 0.4361], ["O", "4e", 0.1777, 0.7029, 0.7638], ["O", "4e", 0.2577, 0.0013, 0.6513], ["O", "4e", 0.2639, 0.5395, 0.6271], ["O", "4e", 0.2998, 0.0347, 0.9083], ["O", "4e", 0.3239, 0.5807, 0.9612], ["O", "4e", 0.4798, 0.7431, 0.3613]], "relaxed_in": "r²SCAN", "starting_structure": "a measured one from the Crystallography Open Database"}, "values": {"host_band_gap_eV": 6.49, "stable_charges": [0, -1], "further_charges_may_be_stable": true, "transition_levels": [{"charges": "0/-1", "above_valence_band_eV": 1.26, "below_conduction_band_eV": 5.23, "kind": "hole localised at the defect"}], "formation_energy_with_fermi_level_at_valence_band_top_eV": {"0": 1.74, "-1": 3.0}, "formation_energy_with_fermi_level_in_mid_gap_eV": -0.25, "growth_for_these_energies": {"favours_the_defect": "most", "chemical_potentials_from_elements_at_0_K_eV": {"Na": -2.47, "Ba": -5.97}, "in_equilibrium_with": ["O₂ gas at 1000 K and 1 bar", "solid K₃YSi₂O₇ (structure by analogy)", "solid Na₂SiO₃ from the Materials Project", "solid NaYSiO₄ from the Materials Project", "solid KNa₂YSi₆O₁₅ from the Materials Project"]}, "unpaired_electrons": {"0": 1, "-1": 0}, "capture_of_a_carrier": {"charge_before": 0, "captures": "electron", "zero_phonon_line_eV": 5.23, "relaxation_energy_eV": 1.44, "mean_phonon_energy_meV": 62, "huang_rhys_factor": 23.3, "classical_barrier_to_nonradiative_capture_eV": 2.48, "emission_peak_if_radiative_eV": 3.79, "emission_width_at_300_K_eV": 0.77}}, "ground_state": {"method": "r²SCAN", "program": "our DFT code", "energy_above_hull_meV_per_atom": 0, "magnetic_order": "none"}, "notes_on_the_results": {"notes": ["Aligned by the mean electrostatic potential, HSE06's valence-band top lies 0.79 eV below r²SCAN's, and its conduction-band bottom 0.22 eV above r²SCAN's, whose gap is 5.47 eV with the supercell's settings. Unless it is said below, a deep level stays put while those edges move, so its depth changes by that edge's shift.", "The formation energies and levels are from single points in our DFT code with r²SCAN, at the same k-point, on the structures that VASP relaxed: the perfect cell's and the defect's at charges of +1 and −1, and also as the trapped hole distorts it. The elements' energies are our DFT code's too, as the chemical potentials are. The structures, the spins, the orbitals that decide which states count and the relaxation that follows a capture are VASP's. So are r²SCAN's own gap and band edges above, and the energy by which the perfect crystal traps a carrier, which therefore compares only roughly with the energies here.", "At the level (0/−1) the hole is localised on a pair of O that were 2.71 Å apart. Its energy is taken from the orbital that it empties, in the distorted cell with that orbital filled, since r²SCAN would spread it out, and moves with the valence-band top from r²SCAN to HSE06. It isn't known whether the defect can turn positive, since no starting structure put a second hole into the first one's distortion.", "At a charge of −1, it has 6 O at 2.45 to 2.92 Å, where Ba had 9 O at 2.72 to 3.06 Å (of which 3 O are now 3.34 to 3.79 Å away), and lies 0.6 Å off the site. At a charge of 0 the defect has the localised hole. It is shared by two O, which close from 2.71 to 2.46 Å and hold 60% and 28% of its orbital.", "At a charge of 0 the defect can capture an electron from the conduction-band bottom, which frees 5.23 eV. The atoms then move, by 4.3 amu^½ Å in mass-weighted distance, and give 1.44 eV to phonons, so the emission peaks at 3.79 eV. Of that relaxation, 0.41 eV is the correction for the cell's size, mostly for the ions' polarisation beyond it. The motion and its forces are only those within the cell. By the forces that set off that motion, the phonons' mean energy is 62 meV, and so the Huang–Rhys factor is 23. That makes the band 0.70 eV wide at half its height in the cold, and 0.77 eV at 300 K. The two states' parabolas cross 2.5 eV up, which is the classical barrier to capture without light. Any error in HSE06's gap passes into these energies. Stiff modes rule the phonons' mean energy, so the Huang–Rhys factor is a lower bound. In our tests in GaN, this method's emission peaks were 0.15 to 0.9 eV too low.", "By this method a hole also traps itself in the perfect crystal, by 0.70 eV, so no more than the rest of its depth binds it to the defect.", "With the Fermi level at the valence-band top, the formation energy is 3.20 eV at a charge of +1. By these runs that charge is never stable, and in a larger cell the defect may not keep it.", "O₂ is taken as no richer than at 1000 K and 1 bar, and all else is at 0 K. With the Fermi level less than 3.49 eV below the conduction-band bottom its energy is below zero, so it would form until it had pushed the Fermi level back.", "Only the nearest neighbours are listed, so longer bonds may be left out. HSE06 often makes so wide a gap too narrow, by a few tenths of an eV or, in the widest, by over 2 eV, so levels may lie further from one edge or both than is given, and one just inside the true gap may be missed. The edges' error also passes into the formation energies of charged states, and of those with a shallow or localised carrier."]}, "run_times": {"this_property": ["Our DFT code, r²SCAN single point (48 atoms, 18 k-points): 10 s on 16 vCPUs (AMD EPYC).", "Our DFT code, HSE06 single point (48 atoms, 8 k-points): 2.5 min on 32 vCPUs (AMD EPYC).", "Our DFT code, r²SCAN single point with band energies (48 atoms, 30 k-points, bands at 4 k-points): 16 s on 16 vCPUs (AMD EPYC).", "Our DFT code, r²SCAN DFPT Γ-point phonons, permittivity and Born charges with their ground state (48 atoms, 18 k-points, further k-points of its own for the field's response): 2.6 min on 16 vCPUs (AMD EPYC).", "pydefect, finite-size charge corrections, 22 runs: 2 to 4 s each on 4 vCPUs, summing to 53 s.", "Our DFT code, r²SCAN single point, 4 runs (96 atoms, 1 k-point): from 27 s to 34 s (both of those: charged cell) on 4 vCPUs (Intel Xeon), summing to 2.1 min.", "Our DFT code, r²SCAN single point with band energies (48 atoms, 30 k-points, bands at 12 k-points): 72 s on 4 vCPUs (Intel Xeon).", "Its runs, timed or not, include those on the perfect crystal, and any on an element, but not those behind its hull of competing phases."]}}